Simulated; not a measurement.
{"formula": "Ag2WO4", "space_group": "Pnnm", "property": "relaxed structure and ground state", "method": {"name": "BEEF-vdW", "program": "VASP 6.6.1", "in_general": "The crystal is relaxed with density functional theory in VASP, a plane-wave PAW code, using BEEF-vdW, a nonlocal van der Waals functional that was trained on molecules, solids and surfaces, with spin. DFT starts from a learned potential's guess (PET-MAD or PET-OMat) where that lies near the starting structure, and from the starting structure too where the guess goes far. A few collinear magnetic orders are tried wherever a moment survives, and the relaxation keeps the starting symmetry unless such an order lowers it. All this is at 0 K, for perfectly ordered crystals, without zero-point energy, spin–orbit coupling or a Hubbard U. VASP gives the energies, forces and stresses, and our own optimiser moves the atoms and the cell, with the stress corrected for the finite cutoff."}, "structure": {"cell": {"a": 6.15, "b": 10.435, "c": 13.04}, "sites": [["Ag", "2a", 0, 0, 0], ["Ag", "2c", 0, 0.5, 0], ["Ag", "4e", 0, 0, 0.296], ["Ag", "8h", 0.0082, 0.2444, 0.1546], ["W", "4f", 0, 0.5, 0.3617], ["W", "4g", 0.4898, 0.7319, 0], ["O", "4g", 0.2834, 0.3774, 0], ["O", "4g", 0.341, 0.9142, 0], ["O", "8h", 0.1704, 0.6483, 0.3946], ["O", "8h", 0.1743, 0.1756, 0.3937], ["O", "8h", 0.1885, 0.4247, 0.2759]], "relaxed_in": "BEEF-vdW", "starting_structure": "a calculated one from the Materials Project", "before_relaxation": {"space_group": "Pnn2", "cell": {"a": 5.95, "b": 11.164, "c": 12.305}, "sites": [["Ag", "2a", 0, 0, 0], ["Ag", "2a", 0, 0, 0.3267], ["Ag", "2a", 0, 0, 0.6621], ["Ag", "2b", 0, 0.5, 0.3111], ["Ag", "4c", 0.0132, 0.2458, 0.1433], ["Ag", "4c", 0.0204, 0.2378, 0.4981], ["W", "2b", 0, 0.5, 0.6748], ["W", "2b", 0, 0.5, 0.964], ["W", "4c", 0.0359, 0.2494, 0.8216], ["O", "4c", 0.1276, 0.8109, 0.9366], ["O", "4c", 0.1354, 0.8114, 0.7086], ["O", "4c", 0.1497, 0.5872, 0.8205], ["O", "4c", 0.1858, 0.5795, 0.5821], ["O", "4c", 0.1921, 0.5751, 0.0567], ["O", "4c", 0.1985, 0.3666, 0.709], ["O", "4c", 0.2005, 0.3657, 0.9319], ["O", "4c", 0.2111, 0.6539, 0.3179]]}}, "values": {"volume_Å3_per_atom": 14.94, "density_g_per_cm3": 7.36, "formation_energy_eV_per_atom": -1.295, "band_gap_eV": 1.94, "least_direct_gap_eV": 1.94, "magnetic_order": "none"}, "notes_on_the_results": {"notes": ["Relaxed Ag₂WO₄: space group Pnnm, 56 atoms in the primitive cell, 14.94 Å³ per atom, 7.36 g/cm³", "The crystal began in space group Pnn2 with 56 atoms in the primitive cell, and ended within 0.03 Å of this higher symmetry.", "Neighbours: Ag1 has 6 O (2 at 2.28 and 4 at 2.90 Å, the nearest two 180° apart). Ag2 has 2 O at 2.16 Å (180° apart) [4 more O at 3.05 Å]. Ag3 has 4 O (2 at 2.27 and 2 at 2.48 Å) and 2 Ag at 3.15 Å [AgO₄ tetrahedron, angles 96 to 131°]. Ag4 has 5 O (2 at 2.30 to 2.31 and 3 at 2.70 to 2.98 Å, the nearest two 148° apart) and 1 Ag at 3.15 Å [2 more O at 3.36 to 3.38 Å]. W1 has 6 O (2 at 1.79, 2 at 1.92 and 2 at 2.24 Å) [WO₆ octahedron, uneven bonds, angles 73 to 103°]. W2 has 6 O (3 at 1.80 to 1.81 and 3 at 2.11 to 2.16 Å) [WO₆ octahedron, uneven bonds, angles 73 to 103°]. O1 and O5 have 1 W at 1.79 to 1.80 Å and 3 Ag (1 at 2.16 to 2.27 and 2 at 2.70 to 2.98 Å). O2 has 3 W (1 at 2.11 and 2 at 2.24 Å) and 1 Ag at 2.28 Å. O3 has 2 W at 1.92 and 2.16 Å and 2 Ag at 2.31 and 2.90 Å. O4 has 1 W at 1.81 Å and 2 Ag at 2.30 and 2.48 Å. The shortest W–W distance is 3.33 Å and Ag–W 3.56 Å.", "DFT ends in this structure both from the starting structure and from a learned potential's guess.", "Formation energy: −1.295 eV per atom, from fcc Ag (space group Fm-3m), bcc W (space group Im-3m) and O₂ molecules.", "Magnetism: no moments survive from a start with parallel spins.", "Band gap (BEEF-vdW): 1.94 eV, direct, at Γ."]}, "run_times": {"this_calculation": ["The learned potential PET-MAD, first guess at the structure, which DFT may not use (56 atoms): 23 s on 4 vCPUs (Intel Xeon).", "VASP, BEEF-vdW single point, 2 runs (56 atoms, 12 k-points, spin-polarised, light settings): 9.8 to 19 min each on 32 vCPUs.", "The learned potential PET-OMat, finite-difference Hessian to precondition DFT's relaxation, 4 runs (56 atoms): 16 to 24 s each on 4 vCPUs, summing to 80 s.", "VASP, BEEF-vdW relaxation, 4 runs (56 atoms): from 33 min (4 k-points, 3 steps) to 1.8 h (12 k-points, 10 steps) on 32 vCPUs, summing to 5.2 h.", "VASP, BEEF-vdW single point with band energies (56 atoms, 12 k-points, bands at 50 k-points): 45 min on 32 vCPUs (AMD EPYC).", "Together these used 206 vCPU-hours."]}}